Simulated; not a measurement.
{"series": "the O vacancy in a stack of SiO₂ on Ge(001), by its depth at interface 2, Ge(001) under SiO₂", "what_changes": "its depth, and with it the local bonds and strain, and the potential of any built-in field, which in a glass is an accident of this small cell", "about": "These values are gathered from the members' own records, and the series may have further members that aren't given here. A pair of members is compared in the methods that have both. The methods disagree on it if two put it in opposite orders, each by more than any stated margin, and it's otherwise too close to tell if one is within that margin. Signs are counted likewise. A percentage is null where the mean size is within the margin. Agreement between methods doesn't show that they're right.", "quantities": [{"quantity": "the level +2/+1, in eV over the valence edge of Ge", "methods_and_checks": ["Plane-wave PAW DFT, with waves that fade out about a cutoff of 510 eV and end at 561, the one k-point (¼, ¼, ¼) and 0.01 eV of Gaussian smearing. The meta-GGA r²SCAN and the screened hybrid HSE06 each relaxed all the atoms, at a fixed lattice. Each cell is a periodic stack of 200 to 350 atoms or so, and a charge's images are corrected for in a model of layered dielectrics. Each charge has the lowest form that a search found near that site with the charge kept at the defect. Where a level lies outside the stack's gap, one of its charges is only metastable, and may lie several eV over a form that gives its carrier to the bands. A layer's band edges are calculated apart, in the same functional on a k-mesh, and lined up by the potential at its inner atoms. They are the bulk material's, and lack a thin layer's confinement, though a monolayer's are those of the lone sheet. A crystal's have r²SCAN's shift from spin–orbit coupling, which nothing else has, and a glass's lie in the tails of its bands. Against 10 measured levels of dangling bonds at Si and SiC under SiO₂, HSE06 was 0.58 eV off on average (28% of the gap). That failed our check, as it did no better between like cases than predicting no change. On Si its +1/0 levels were on average 0.31 eV too low (28%), and its 0/−1 levels 0.13 eV too high (12%). On SiC those of a C adatom over a second-layer C, which may not be the measured centre, were 2.01 eV too high (62%). Against 46 measured levels of main-group defects in bulk crystals, placed in the middle of such stacks' channels, HSE06 gave a value for 43, and was 0.13 eV off on average (7% of the gap). That missed our marks, but beat predicting no change between like cases. Against 24 measured levels of transition metals placed likewise, HSE06 was 0.18 eV off on average (13% of the gap). That passed our check. Against 9 measured levels in insulators, which are less surely assigned, HSE06 gave a value for 7, and was 0.54 eV off on average (8% of the insulator's calculated gap), mostly too low. That missed our marks, but beat predicting no change between like cases. Against 36 measured valence offsets at insulators, HSE06 was 0.73 eV off on average (36% of their size), mostly too low. That missed our marks, but beat predicting no change between like cases. HSE06's isotropic hyperfine couplings were a median of 22% from 9 measured ones. That missed our marks, but beat predicting no change between like cases."], "members": [{"member": "5.3 Å into the amorphous SiO₂ from interface 2, Ge(001) under SiO₂ (at O161, which was bonded to two Si)", "note": "In HSE06 these two charges are never the lowest together.", "HSE06": -0.68, "HISS": -0.52, "TASK": -0.95, "r²SCAN": -0.93}, {"member": "2.8 Å into the amorphous SiO₂ from interface 2, Ge(001) under SiO₂ (at O178, which was bonded to two Si)", "note": "In HSE06 these two charges are never the lowest together. A cell of twice the area moves HSE06's energy of charge +2 by +0.22 eV, so the values aren't converged to better than that.", "HISS": -0.12, "TASK": -0.45, "r²SCAN": -0.49}, {"member": "0.7 Å into the amorphous SiO₂ from interface 2, Ge(001) under SiO₂ (at O142, which was bonded to one Ge and one Si)", "note": "In HSE06 these two charges are never the lowest together.", "TASK": -0.5}]}, {"quantity": "the level +2/0, in eV over the valence edge of Ge", "methods_and_checks": ["Plane-wave PAW DFT, with waves that fade out about a cutoff of 510 eV and end at 561, the one k-point (¼, ¼, ¼) and 0.01 eV of Gaussian smearing. The meta-GGA r²SCAN and the screened hybrid HSE06 each relaxed all the atoms, at a fixed lattice. Each cell is a periodic stack of 200 to 350 atoms or so, and a charge's images are corrected for in a model of layered dielectrics. Each charge has the lowest form that a search found near that site with the charge kept at the defect. Where a level lies outside the stack's gap, one of its charges is only metastable, and may lie several eV over a form that gives its carrier to the bands. A layer's band edges are calculated apart, in the same functional on a k-mesh, and lined up by the potential at its inner atoms. They are the bulk material's, and lack a thin layer's confinement, though a monolayer's are those of the lone sheet. A crystal's have r²SCAN's shift from spin–orbit coupling, which nothing else has, and a glass's lie in the tails of its bands. Against 10 measured levels of dangling bonds at Si and SiC under SiO₂, HSE06 was 0.58 eV off on average (28% of the gap). That failed our check, as it did no better between like cases than predicting no change. On Si its +1/0 levels were on average 0.31 eV too low (28%), and its 0/−1 levels 0.13 eV too high (12%). On SiC those of a C adatom over a second-layer C, which may not be the measured centre, were 2.01 eV too high (62%). Against 46 measured levels of main-group defects in bulk crystals, placed in the middle of such stacks' channels, HSE06 gave a value for 43, and was 0.13 eV off on average (7% of the gap). That missed our marks, but beat predicting no change between like cases. Against 24 measured levels of transition metals placed likewise, HSE06 was 0.18 eV off on average (13% of the gap). That passed our check. Against 9 measured levels in insulators, which are less surely assigned, HSE06 gave a value for 7, and was 0.54 eV off on average (8% of the insulator's calculated gap), mostly too low. That missed our marks, but beat predicting no change between like cases. Against 36 measured valence offsets at insulators, HSE06 was 0.73 eV off on average (36% of their size), mostly too low. That missed our marks, but beat predicting no change between like cases. HSE06's isotropic hyperfine couplings were a median of 22% from 9 measured ones. That missed our marks, but beat predicting no change between like cases."], "members": [{"member": "5.3 Å into the amorphous SiO₂ from interface 2, Ge(001) under SiO₂ (at O161, which was bonded to two Si)", "HSE06": -1.83, "HISS": -1.69, "TASK": -1.98, "r²SCAN": -2.0}, {"member": "2.8 Å into the amorphous SiO₂ from interface 2, Ge(001) under SiO₂ (at O178, which was bonded to two Si)", "note": "A cell of twice the area moves HSE06's energy of charge +2 by +0.22 eV, so the values aren't converged to better than that.", "HSE06": -1.07, "HISS": -0.95, "TASK": -1.25, "r²SCAN": -1.27}, {"member": "0.7 Å into the amorphous SiO₂ from interface 2, Ge(001) under SiO₂ (at O142, which was bonded to one Ge and one Si)", "HSE06": -1.0, "HISS": -0.89, "TASK": -1.22, "r²SCAN": -1.17}], "agreement": {"margin": 0.05, "HISS against HSE06": {"on_each_member's_sign": {"agree": 3, "disagree": 0}, "on_each_pair's_order": {"agree": 3, "disagree": 0}, "mean_difference": 0.123, "mean_absolute_difference_as_percent_of_the_mean_size": 9.5, "mean_absolute_difference_in_changes_between_members_as_percent_of_their_mean_size": 3.6}, "TASK against HSE06": {"on_each_member's_sign": {"agree": 3, "disagree": 0}, "on_each_pair's_order": {"agree": 2, "disagree": 0, "too_close_to_tell": 1}, "mean_difference": -0.183, "mean_absolute_difference_as_percent_of_the_mean_size": 14.1, "mean_absolute_difference_in_changes_between_members_as_percent_of_their_mean_size": 8.4}, "r²SCAN against HSE06": {"on_each_member's_sign": {"agree": 3, "disagree": 0}, "on_each_pair's_order": {"agree": 3, "disagree": 0}, "mean_difference": -0.18, "mean_absolute_difference_as_percent_of_the_mean_size": 13.8, "mean_absolute_difference_in_changes_between_members_as_percent_of_their_mean_size": 3.6}}}, {"quantity": "the level +1/0, in eV over the valence edge of Ge", "methods_and_checks": ["Plane-wave PAW DFT, with waves that fade out about a cutoff of 510 eV and end at 561, the one k-point (¼, ¼, ¼) and 0.01 eV of Gaussian smearing. The meta-GGA r²SCAN and the screened hybrid HSE06 each relaxed all the atoms, at a fixed lattice. Each cell is a periodic stack of 200 to 350 atoms or so, and a charge's images are corrected for in a model of layered dielectrics. Each charge has the lowest form that a search found near that site with the charge kept at the defect. Where a level lies outside the stack's gap, one of its charges is only metastable, and may lie several eV over a form that gives its carrier to the bands. A layer's band edges are calculated apart, in the same functional on a k-mesh, and lined up by the potential at its inner atoms. They are the bulk material's, and lack a thin layer's confinement, though a monolayer's are those of the lone sheet. A crystal's have r²SCAN's shift from spin–orbit coupling, which nothing else has, and a glass's lie in the tails of its bands. Against 10 measured levels of dangling bonds at Si and SiC under SiO₂, HSE06 was 0.58 eV off on average (28% of the gap). That failed our check, as it did no better between like cases than predicting no change. On Si its +1/0 levels were on average 0.31 eV too low (28%), and its 0/−1 levels 0.13 eV too high (12%). On SiC those of a C adatom over a second-layer C, which may not be the measured centre, were 2.01 eV too high (62%). Against 46 measured levels of main-group defects in bulk crystals, placed in the middle of such stacks' channels, HSE06 gave a value for 43, and was 0.13 eV off on average (7% of the gap). That missed our marks, but beat predicting no change between like cases. Against 24 measured levels of transition metals placed likewise, HSE06 was 0.18 eV off on average (13% of the gap). That passed our check. Against 9 measured levels in insulators, which are less surely assigned, HSE06 gave a value for 7, and was 0.54 eV off on average (8% of the insulator's calculated gap), mostly too low. That missed our marks, but beat predicting no change between like cases. Against 36 measured valence offsets at insulators, HSE06 was 0.73 eV off on average (36% of their size), mostly too low. That missed our marks, but beat predicting no change between like cases. HSE06's isotropic hyperfine couplings were a median of 22% from 9 measured ones. That missed our marks, but beat predicting no change between like cases."], "members": [{"member": "5.3 Å into the amorphous SiO₂ from interface 2, Ge(001) under SiO₂ (at O161, which was bonded to two Si)", "note": "In HSE06 these two charges are never the lowest together.", "HSE06": -2.99, "HISS": -2.85, "TASK": -3.0, "r²SCAN": -3.07}, {"member": "2.8 Å into the amorphous SiO₂ from interface 2, Ge(001) under SiO₂ (at O178, which was bonded to two Si)", "note": "In HSE06 these two charges are never the lowest together. A cell of twice the area moves HSE06's energy of charge +2 by +0.22 eV, so the values aren't converged to better than that.", "HSE06": -1.92, "HISS": -1.78, "TASK": -2.04, "r²SCAN": -2.05}, {"member": "0.7 Å into the amorphous SiO₂ from interface 2, Ge(001) under SiO₂ (at O142, which was bonded to one Ge and one Si)", "note": "In HSE06 these two charges are never the lowest together.", "HSE06": -1.77, "HISS": -1.64, "TASK": -1.95, "r²SCAN": -1.91}], "agreement": {"margin": 0.05, "HISS against HSE06": {"on_each_member's_sign": {"agree": 3, "disagree": 0}, "on_each_pair's_order": {"agree": 3, "disagree": 0}, "mean_difference": 0.137, "mean_absolute_difference_as_percent_of_the_mean_size": 6.1, "mean_absolute_difference_in_changes_between_members_as_percent_of_their_mean_size": 0.8}, "TASK against HSE06": {"on_each_member's_sign": {"agree": 3, "disagree": 0}, "on_each_pair's_order": {"agree": 3, "disagree": 0}, "mean_difference": -0.103, "mean_absolute_difference_as_percent_of_the_mean_size": 4.6, "mean_absolute_difference_in_changes_between_members_as_percent_of_their_mean_size": 13.9}, "r²SCAN against HSE06": {"on_each_member's_sign": {"agree": 3, "disagree": 0}, "on_each_pair's_order": {"agree": 3, "disagree": 0}, "mean_difference": -0.117, "mean_absolute_difference_as_percent_of_the_mean_size": 5.2, "mean_absolute_difference_in_changes_between_members_as_percent_of_their_mean_size": 4.9}}}, {"quantity": "the formation energy of charge +2, in eV, with atoms exchanged with their elements and the Fermi level at the valence edge of Ge", "methods_and_checks": ["Plane-wave PAW DFT, with waves that fade out about a cutoff of 510 eV and end at 561, the one k-point (¼, ¼, ¼) and 0.01 eV of Gaussian smearing. The meta-GGA r²SCAN and the screened hybrid HSE06 each relaxed all the atoms, at a fixed lattice. Each cell is a periodic stack of 200 to 350 atoms or so, and a charge's images are corrected for in a model of layered dielectrics. Each charge has the lowest form that a search found near that site with the charge kept at the defect. Where a level lies outside the stack's gap, one of its charges is only metastable, and may lie several eV over a form that gives its carrier to the bands. A layer's band edges are calculated apart, in the same functional on a k-mesh, and lined up by the potential at its inner atoms. They are the bulk material's, and lack a thin layer's confinement, though a monolayer's are those of the lone sheet. A crystal's have r²SCAN's shift from spin–orbit coupling, which nothing else has, and a glass's lie in the tails of its bands. Against 10 measured levels of dangling bonds at Si and SiC under SiO₂, HSE06 was 0.58 eV off on average (28% of the gap). That failed our check, as it did no better between like cases than predicting no change. On Si its +1/0 levels were on average 0.31 eV too low (28%), and its 0/−1 levels 0.13 eV too high (12%). On SiC those of a C adatom over a second-layer C, which may not be the measured centre, were 2.01 eV too high (62%). Against 46 measured levels of main-group defects in bulk crystals, placed in the middle of such stacks' channels, HSE06 gave a value for 43, and was 0.13 eV off on average (7% of the gap). That missed our marks, but beat predicting no change between like cases. Against 24 measured levels of transition metals placed likewise, HSE06 was 0.18 eV off on average (13% of the gap). That passed our check. Against 9 measured levels in insulators, which are less surely assigned, HSE06 gave a value for 7, and was 0.54 eV off on average (8% of the insulator's calculated gap), mostly too low. That missed our marks, but beat predicting no change between like cases. Against 36 measured valence offsets at insulators, HSE06 was 0.73 eV off on average (36% of their size), mostly too low. That missed our marks, but beat predicting no change between like cases. HSE06's isotropic hyperfine couplings were a median of 22% from 9 measured ones. That missed our marks, but beat predicting no change between like cases."], "members": [{"member": "5.3 Å into the amorphous SiO₂ from interface 2, Ge(001) under SiO₂ (at O161, which was bonded to two Si)", "HSE06": 8.7, "HISS": 8.82, "r²SCAN": 9.22}, {"member": "2.8 Å into the amorphous SiO₂ from interface 2, Ge(001) under SiO₂ (at O178, which was bonded to two Si)", "note": "A cell of twice the area moves HSE06's energy of charge +2 by +0.22 eV, so the values aren't converged to better than that.", "HSE06": 7.55, "HISS": 7.69, "r²SCAN": 8.14}, {"member": "0.7 Å into the amorphous SiO₂ from interface 2, Ge(001) under SiO₂ (at O142, which was bonded to one Ge and one Si)", "HSE06": 6.03, "HISS": 6.17, "r²SCAN": 6.52}], "agreement": {"margin": 0.05, "all methods": {"on_each_member's_sign": {"agree": 3, "disagree": 0}, "on_each_pair's_order": {"agree": 3, "disagree": 0}}, "HISS against HSE06": {"on_each_member's_sign": {"agree": 3, "disagree": 0}, "on_each_pair's_order": {"agree": 3, "disagree": 0}, "mean_difference": 0.133, "mean_absolute_difference_as_percent_of_the_mean_size": 1.8, "mean_absolute_difference_in_changes_between_members_as_percent_of_their_mean_size": 0.7}, "r²SCAN against HSE06": {"on_each_member's_sign": {"agree": 3, "disagree": 0}, "on_each_pair's_order": {"agree": 3, "disagree": 0}, "mean_difference": 0.533, "mean_absolute_difference_as_percent_of_the_mean_size": 7.2, "mean_absolute_difference_in_changes_between_members_as_percent_of_their_mean_size": 3.7}}}, {"quantity": "the formation energy of charge +1, in eV, with atoms exchanged with their elements and the Fermi level at the valence edge of Ge", "methods_and_checks": ["Plane-wave PAW DFT, with waves that fade out about a cutoff of 510 eV and end at 561, the one k-point (¼, ¼, ¼) and 0.01 eV of Gaussian smearing. The meta-GGA r²SCAN and the screened hybrid HSE06 each relaxed all the atoms, at a fixed lattice. Each cell is a periodic stack of 200 to 350 atoms or so, and a charge's images are corrected for in a model of layered dielectrics. Each charge has the lowest form that a search found near that site with the charge kept at the defect. Where a level lies outside the stack's gap, one of its charges is only metastable, and may lie several eV over a form that gives its carrier to the bands. A layer's band edges are calculated apart, in the same functional on a k-mesh, and lined up by the potential at its inner atoms. They are the bulk material's, and lack a thin layer's confinement, though a monolayer's are those of the lone sheet. A crystal's have r²SCAN's shift from spin–orbit coupling, which nothing else has, and a glass's lie in the tails of its bands. Against 10 measured levels of dangling bonds at Si and SiC under SiO₂, HSE06 was 0.58 eV off on average (28% of the gap). That failed our check, as it did no better between like cases than predicting no change. On Si its +1/0 levels were on average 0.31 eV too low (28%), and its 0/−1 levels 0.13 eV too high (12%). On SiC those of a C adatom over a second-layer C, which may not be the measured centre, were 2.01 eV too high (62%). Against 46 measured levels of main-group defects in bulk crystals, placed in the middle of such stacks' channels, HSE06 gave a value for 43, and was 0.13 eV off on average (7% of the gap). That missed our marks, but beat predicting no change between like cases. Against 24 measured levels of transition metals placed likewise, HSE06 was 0.18 eV off on average (13% of the gap). That passed our check. Against 9 measured levels in insulators, which are less surely assigned, HSE06 gave a value for 7, and was 0.54 eV off on average (8% of the insulator's calculated gap), mostly too low. That missed our marks, but beat predicting no change between like cases. Against 36 measured valence offsets at insulators, HSE06 was 0.73 eV off on average (36% of their size), mostly too low. That missed our marks, but beat predicting no change between like cases. HSE06's isotropic hyperfine couplings were a median of 22% from 9 measured ones. That missed our marks, but beat predicting no change between like cases."], "members": [{"member": "5.3 Å into the amorphous SiO₂ from interface 2, Ge(001) under SiO₂ (at O161, which was bonded to two Si)", "HSE06": 8.02, "HISS": 8.3, "r²SCAN": 8.28}, {"member": "2.8 Å into the amorphous SiO₂ from interface 2, Ge(001) under SiO₂ (at O178, which was bonded to two Si)", "note": "A cell of twice the area moves HSE06's energy of charge +2 by +0.22 eV, so the values aren't converged to better than that.", "HSE06": 7.33, "HISS": 7.58, "r²SCAN": 7.65}, {"member": "0.7 Å into the amorphous SiO₂ from interface 2, Ge(001) under SiO₂ (at O142, which was bonded to one Ge and one Si)", "HSE06": 5.8, "HISS": 6.04, "r²SCAN": 6.1}], "agreement": {"margin": 0.05, "all methods": {"on_each_member's_sign": {"agree": 3, "disagree": 0}, "on_each_pair's_order": {"agree": 3, "disagree": 0}}, "HISS against HSE06": {"on_each_member's_sign": {"agree": 3, "disagree": 0}, "on_each_pair's_order": {"agree": 3, "disagree": 0}, "mean_difference": 0.257, "mean_absolute_difference_as_percent_of_the_mean_size": 3.6, "mean_absolute_difference_in_changes_between_members_as_percent_of_their_mean_size": 1.8}, "r²SCAN against HSE06": {"on_each_member's_sign": {"agree": 3, "disagree": 0}, "on_each_pair's_order": {"agree": 3, "disagree": 0}, "mean_difference": 0.293, "mean_absolute_difference_as_percent_of_the_mean_size": 4.2, "mean_absolute_difference_in_changes_between_members_as_percent_of_their_mean_size": 2.7}}}, {"quantity": "the formation energy of charge 0, in eV, with atoms exchanged with their elements", "methods_and_checks": ["Plane-wave PAW DFT, with waves that fade out about a cutoff of 510 eV and end at 561, the one k-point (¼, ¼, ¼) and 0.01 eV of Gaussian smearing. The meta-GGA r²SCAN and the screened hybrid HSE06 each relaxed all the atoms, at a fixed lattice. Each cell is a periodic stack of 200 to 350 atoms or so, and a charge's images are corrected for in a model of layered dielectrics. Each charge has the lowest form that a search found near that site with the charge kept at the defect. Where a level lies outside the stack's gap, one of its charges is only metastable, and may lie several eV over a form that gives its carrier to the bands. A layer's band edges are calculated apart, in the same functional on a k-mesh, and lined up by the potential at its inner atoms. They are the bulk material's, and lack a thin layer's confinement, though a monolayer's are those of the lone sheet. A crystal's have r²SCAN's shift from spin–orbit coupling, which nothing else has, and a glass's lie in the tails of its bands. Against 10 measured levels of dangling bonds at Si and SiC under SiO₂, HSE06 was 0.58 eV off on average (28% of the gap). That failed our check, as it did no better between like cases than predicting no change. On Si its +1/0 levels were on average 0.31 eV too low (28%), and its 0/−1 levels 0.13 eV too high (12%). On SiC those of a C adatom over a second-layer C, which may not be the measured centre, were 2.01 eV too high (62%). Against 46 measured levels of main-group defects in bulk crystals, placed in the middle of such stacks' channels, HSE06 gave a value for 43, and was 0.13 eV off on average (7% of the gap). That missed our marks, but beat predicting no change between like cases. Against 24 measured levels of transition metals placed likewise, HSE06 was 0.18 eV off on average (13% of the gap). That passed our check. Against 9 measured levels in insulators, which are less surely assigned, HSE06 gave a value for 7, and was 0.54 eV off on average (8% of the insulator's calculated gap), mostly too low. That missed our marks, but beat predicting no change between like cases. Against 36 measured valence offsets at insulators, HSE06 was 0.73 eV off on average (36% of their size), mostly too low. That missed our marks, but beat predicting no change between like cases. HSE06's isotropic hyperfine couplings were a median of 22% from 9 measured ones. That missed our marks, but beat predicting no change between like cases."], "members": [{"member": "5.3 Å into the amorphous SiO₂ from interface 2, Ge(001) under SiO₂ (at O161, which was bonded to two Si)", "HSE06": 5.03, "HISS": 5.45, "r²SCAN": 5.21}, {"member": "4.0 Å into the amorphous SiO₂ from interface 2, Ge(001) under SiO₂ (at O179, which was bonded to two Si)", "HSE06": 5.26, "HISS": 5.69, "r²SCAN": 5.44}, {"member": "2.8 Å into the amorphous SiO₂ from interface 2, Ge(001) under SiO₂ (at O178, which was bonded to two Si)", "note": "A cell of twice the area moves HSE06's energy of charge +2 by +0.22 eV, so the values aren't converged to better than that.", "HSE06": 5.4, "HISS": 5.8, "r²SCAN": 5.6}, {"member": "1.7 Å into the amorphous SiO₂ from interface 2, Ge(001) under SiO₂ (at O183, which was bonded to two Si)", "HSE06": 5.52, "HISS": 5.95, "r²SCAN": 5.7}, {"member": "0.7 Å into the amorphous SiO₂ from interface 2, Ge(001) under SiO₂ (at O142, which was bonded to one Ge and one Si)", "HSE06": 4.03, "HISS": 4.39, "r²SCAN": 4.19}, {"member": "0.4 Å into the Ge from interface 2, Ge(001) under SiO₂ (at O184, which was bonded to two Ge)", "HSE06": 2.7, "HISS": 2.97, "r²SCAN": 2.86}], "agreement": {"margin": 0.05, "all methods": {"on_each_member's_sign": {"agree": 6, "disagree": 0}, "on_each_pair's_order": {"agree": 15, "disagree": 0}}, "HISS against HSE06": {"on_each_member's_sign": {"agree": 6, "disagree": 0}, "on_each_pair's_order": {"agree": 15, "disagree": 0}, "mean_difference": 0.385, "mean_absolute_difference_as_percent_of_the_mean_size": 8.3, "mean_absolute_difference_in_changes_between_members_as_percent_of_their_mean_size": 5.6}, "r²SCAN against HSE06": {"on_each_member's_sign": {"agree": 6, "disagree": 0}, "on_each_pair's_order": {"agree": 15, "disagree": 0}, "mean_difference": 0.177, "mean_absolute_difference_as_percent_of_the_mean_size": 3.8, "mean_absolute_difference_in_changes_between_members_as_percent_of_their_mean_size": 1.4}}}]}